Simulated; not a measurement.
{"material": "amorphous Al₀.₉Mg₀.₁O₁.₄₅ on 4H-SiC", "family": "amorphous insulators on GaN and silicon carbide", "design": {"channel": "4H-SiC", "host": "Al", "guest": "Mg", "share": 0.1, "nitrogen": 0}, "what": "one periodic stack of amorphous Al₀.₉Mg₀.₁O₁.₄₅ and 4H-SiC(0001), with two interfaces", "formula": "Al44Mg5C120H24O83Si120", "method": "Quenched from the melt with the learned potential PET-MAD, and partly relaxed in r²SCAN with the channel's inner planes held. The barriers use this stack's line-up, HSE06 edges for the channel, and dielectric-dependent PBE0 edges for the vibrating glass. The channel is two mirrored halves, whose backs are capped with hydrogen and face each other across a gap.", "check_against_measurements": {"summary": "Barriers for holes were compared with 18 photoemission values from three groups, mostly of simple oxides on GaN. A change of insulator within one group's values was 0.63 eV off, against 1.03 eV for predicting no change, but among the metal oxides alone it was hardly better than predicting no change. Barriers for electrons failed the same check (1.6 eV off, no better than no change), and oxynitrides, the interface's own dipole and the other properties are unchecked.", "properties": {"barrier for holes": {"bar": "missed, with an error in a change of 0.63 eV, where 0.5 was allowed and predicting no change gives 1.03", "least_change_taken_as_resolved": "0.65 eV"}}, "failed": {"barrier for electrons": "an error in a change of 1.63 eV, against a bar of 0.50 and 1.60 for predicting no change"}}, "known_limit": "Against 12 measured cases on GaN and SiC, ten of this method's conduction edges were within about 0.8 eV, as often high as low. MgO's was about 3 eV too low, and that of an oxide of Al and Ti 1.5 eV too high. So a change in the barrier for electrons between insulators was no better than predicting none.", "caveats": ["By our own rule, a cell is partly crystallised if its cations' strongest Bragg peak is over half a perfect crystal's. Glassy ones have 0.15 to 0.4 of it, and some lie between.", "The hybrid's gaps of these glasses can miss those of real films by about 2 eV either way. Silica's is 9.9 eV against a measured 8.9 (Afanas'ev and Stesmans, 2000), and MgO's barriers on GaN are 2.3 eV for holes and 0.1 for electrons, against a measured 1.2 and 2.8 (Supardan and colleagues, 2019)."], "against_photoemission": "This very pair wasn't compared. In the check's Al₂O₃ on 4H-SiC, the insulator's conduction edge over the channel's valence edge is 0.82 eV below one group's measured value, and the barrier for holes is 0.71 eV above one group's measured value. This design may miss by another amount.", "quench_ps": 13.8, "partly_crystallised": false, "strongest_bragg_peak_of_the_cations": 0.212, "barriers_ev": {"electrons": 1.069, "holes": 2.876}, "r2scan_gap_at_one_k_point_ev": 2.915, "largest_force_left_ev_angstrom": 0.102, "structure_from_learned_potential": {"lattice_angstrom": [[9.228, 5.328, 0.0], [-9.228, 5.328, 0.0], [0.0, 0.0, 44.757]], "sites_fractional": [["Si", 0.9994, 0.501, 0.613], ["Si", 0.166, 0.8365, 0.6141], ["Si", 0.9997, 0.0046, 0.6126], ["Si", 0.1673, 0.3388, 0.6119], ["Si", 0.3342, 0.672, 0.6126], ["Si", 0.3316, 0.1728, 0.613], ["Si", 0.4985, 0.5037, 0.6111], ["Si", 0.6673, 0.8372, 0.6113], ["Si", 0.5016, 0.0042, 0.6121], ["Si", 0.6635, 0.3336, 0.6113], ["Si", 0.8294, 0.6701, 0.6134], ["Si", 0.8335, 0.1698, 0.611], ["C", 0.166, 0.6696, 0.5992], ["C", 0.333, 0.0047, 0.5997], ["C", 0.1661, 0.1705, 0.5985], ["C", 0.3326, 0.5043, 0.5981], ["C", 0.4999, 0.8369, 0.5981], ["C", 0.4983, 0.3363, 0.598], ["C", 0.6651, 0.6695, 0.5979], ["C", 0.8335, 0.0028, 0.5979], ["C", 0.667, 0.1696, 0.5976], ["C", 0.8324, 0.5031, 0.5993], ["C", 0.9987, 0.8359, 0.5995], ["C", 0.0006, 0.3361, 0.598], ["Si", 0.1664, 0.6672, 0.5566], ["Si", 0.333, 0.0008, 0.5567], ["Si", 0.1666, 0.1671, 0.5561], ["Si", 0.333, 0.5008, 0.5559], ["Si", 0.4998, 0.8338, 0.556], ["Si", 0.4995, 0.3335, 0.5558], ["Si", 0.6665, 0.6671, 0.5558], ["Si", 0.8335, 0.0003, 0.5558], ["Si", 0.6666, 0.167, 0.5556], ["Si", 0.8334, 0.5008, 0.5565], ["Si", 0.9998, 0.8336, 0.5567], ["Si", 0.0002, 0.3339, 0.5559], ["C", 0.1667, 0.5, 0.5421], ["C", 0.3333, 0.8333, 0.5421], ["C", 0.1667, 1.0, 0.5421], ["C", 0.3333, 0.3333, 0.5421], ["C", 0.5, 0.6667, 0.5421], ["C", 0.5, 0.1667, 0.5421], ["C", 0.6667, 0.5, 0.5421], ["C", 0.8333, 0.8333, 0.5421], ["C", 0.6667, 1.0, 0.5421], ["C", 0.8333, 0.3333, 0.5421], ["C", 0.0, 0.6667, 0.5421], ["C", 0.0, 0.1667, 0.5421], ["Si", 0.1667, 0.5, 0.4998], ["Si", 0.3333, 0.8333, 0.4998], ["Si", 0.1667, 1.0, 0.4998], ["Si", 0.3333, 0.3333, 0.4998], ["Si", 0.5, 0.6667, 0.4998], ["Si", 0.5, 0.1667, 0.4998], ["Si", 0.6667, 0.5, 0.4998], ["Si", 0.8333, 0.8333, 0.4998], ["Si", 0.6667, 1.0, 0.4998], ["Si", 0.8333, 0.3333, 0.4998], ["Si", 0.0, 0.6667, 0.4998], ["Si", 0.0, 0.1667, 0.4998], ["C", 0.1667, 0.6667, 0.4857], ["C", 0.3333, 0.0, 0.4857], ["C", 0.1667, 0.1667, 0.4857], ["C", 0.3333, 0.5, 0.4857], ["C", 0.5, 0.8333, 0.4857], ["C", 0.5, 0.3333, 0.4857], ["C", 0.6667, 0.6667, 0.4857], ["C", 0.8333, 0.0, 0.4857], ["C", 0.6667, 0.1667, 0.4857], ["C", 0.8333, 0.5, 0.4857], ["C", 0.0, 0.8333, 0.4857], ["C", 0.0, 0.3333, 0.4857], ["Si", 0.1667, 0.6667, 0.4435], ["Si", 0.3333, 0.0, 0.4435], ["Si", 0.1667, 0.1667, 0.4435], ["Si", 0.3333, 0.5, 0.4435], ["Si", 0.5, 0.8333, 0.4435], ["Si", 0.5, 0.3333, 0.4435], ["Si", 0.6667, 0.6667, 0.4435], ["Si", 0.8333, 0.0, 0.4435], ["Si", 0.6667, 0.1667, 0.4435], ["Si", 0.8333, 0.5, 0.4435], ["Si", 0.0, 0.8333, 0.4435], ["Si", 0.0, 0.3333, 0.4435], ["C", 1.0, 0.5, 0.4296], ["C", 0.1667, 0.8333, 0.4296], ["C", 0.0, 0.0, 0.4296], ["C", 0.1667, 0.3333, 0.4296], ["C", 0.3333, 0.6667, 0.4296], ["C", 0.3333, 0.1667, 0.4296], ["C", 0.5, 0.5, 0.4296], ["C", 0.6667, 0.8333, 0.4296], ["C", 0.5, 1.0, 0.4296], ["C", 0.6667, 0.3333, 0.4296], ["C", 0.8333, 0.6667, 0.4296], ["C", 0.8333, 0.1667, 0.4296], ["Si", 1.0, 0.5, 0.3873], ["Si", 0.1667, 0.8333, 0.3873], ["Si", 0.0, 0.0, 0.3873], ["Si", 0.1667, 0.3333, 0.3873], ["Si", 0.3333, 0.6667, 0.3873], ["Si", 0.3333, 0.1667, 0.3873], ["Si", 0.5, 0.5, 0.3873], ["Si", 0.6667, 0.8333, 0.3873], ["Si", 0.5, 1.0, 0.3873], ["Si", 0.6667, 0.3333, 0.3873], ["Si", 0.8333, 0.6667, 0.3873], ["Si", 0.8333, 0.1667, 0.3873], ["C", 0.1667, 0.6667, 0.3732], ["C", 0.3333, 0.0, 0.3732], ["C", 0.1667, 0.1667, 0.3732], ["C", 0.3333, 0.5, 0.3732], ["C", 0.5, 0.8333, 0.3732], ["C", 0.5, 0.3333, 0.3732], ["C", 0.6667, 0.6667, 0.3732], ["C", 0.8333, 0.0, 0.3732], ["C", 0.6667, 0.1667, 0.3732], ["C", 0.8333, 0.5, 0.3732], ["C", 0.0, 0.8333, 0.3732], ["C", 0.0, 0.3333, 0.3732], ["H", 0.1667, 0.6667, 0.3493], ["H", 0.3333, 0.0, 0.3493], ["H", 0.1667, 0.1667, 0.3493], ["H", 0.3333, 0.5, 0.3493], ["H", 0.5, 0.8333, 0.3493], ["H", 0.5, 0.3333, 0.3493], ["H", 0.6667, 0.6667, 0.3493], ["H", 0.8333, 0.0, 0.3493], ["H", 0.6667, 0.1667, 0.3493], ["H", 0.8333, 0.5, 0.3493], ["H", 0.0, 0.8333, 0.3493], ["H", 0.0, 0.3333, 0.3493], ["Si", 0.0036, 0.5006, 0.9991], ["Si", 0.1702, 0.8377, 0.0], ["Si", 0.003, 0.0025, 0.9994], ["Si", 0.1712, 0.3352, 0.0014], ["Si", 0.3359, 0.671, 0.0001], ["Si", 0.3353, 0.1721, 0.0027], ["Si", 0.5041, 0.5034, 0.9987], ["Si", 0.6763, 0.8419, 0.9987], ["Si", 0.5046, 0.0067, 0.9999], ["Si", 0.672, 0.3358, 0.9978], ["Si", 0.8339, 0.6703, 0.9997], ["Si", 0.8434, 0.1724, 0.0004], ["C", 0.1678, 0.6701, 0.0136], ["C", 0.337, 0.0033, 0.0143], ["C", 0.1671, 0.1677, 0.0149], ["C", 0.3368, 0.5031, 0.0136], ["C", 0.5059, 0.8393, 0.0125], ["C", 0.5056, 0.337, 0.0136], ["C", 0.6681, 0.6713, 0.0136], ["C", 0.8397, 0.0051, 0.0142], ["C", 0.6731, 0.1702, 0.0131], ["C", 0.8361, 0.5026, 0.0125], ["C", 0.0034, 0.8369, 0.0135], ["C", 0.0054, 0.3371, 0.0148], ["Si", 0.1663, 0.6671, 0.056], ["Si", 0.3339, 0.0001, 0.0566], ["Si", 0.166, 0.1664, 0.0569], ["Si", 0.3341, 0.5007, 0.0561], ["Si", 0.5015, 0.8345, 0.0557], ["Si", 0.5018, 0.3346, 0.056], ["Si", 0.6665, 0.6675, 0.0558], ["Si", 0.8345, 0.0007, 0.0563], ["Si", 0.6678, 0.1673, 0.0559], ["Si", 0.8335, 0.5002, 0.0555], ["Si", 0.0005, 0.8339, 0.056], ["Si", 0.0008, 0.334, 0.0566], ["C", 0.1667, 0.5, 0.0702], ["C", 0.3333, 0.8333, 0.0702], ["C", 0.1667, 1.0, 0.0702], ["C", 0.3333, 0.3333, 0.0702], ["C", 0.5, 0.6667, 0.0702], ["C", 0.5, 0.1667, 0.0702], ["C", 0.6667, 0.5, 0.0702], ["C", 0.8333, 0.8333, 0.0702], ["C", 0.6667, 1.0, 0.0702], ["C", 0.8333, 0.3333, 0.0702], ["C", 0.0, 0.6667, 0.0702], ["C", 0.0, 0.1667, 0.0702], ["Si", 0.1667, 0.5, 0.1125], ["Si", 0.3333, 0.8333, 0.1125], ["Si", 0.1667, 1.0, 0.1125], ["Si", 0.3333, 0.3333, 0.1125], ["Si", 0.5, 0.6667, 0.1125], ["Si", 0.5, 0.1667, 0.1125], ["Si", 0.6667, 0.5, 0.1125], ["Si", 0.8333, 0.8333, 0.1125], ["Si", 0.6667, 1.0, 0.1125], ["Si", 0.8333, 0.3333, 0.1125], ["Si", 0.0, 0.6667, 0.1125], ["Si", 0.0, 0.1667, 0.1125], ["C", 0.1667, 0.6667, 0.1266], ["C", 0.3333, 0.0, 0.1266], ["C", 0.1667, 0.1667, 0.1266], ["C", 0.3333, 0.5, 0.1266], ["C", 0.5, 0.8333, 0.1266], ["C", 0.5, 0.3333, 0.1266], ["C", 0.6667, 0.6667, 0.1266], ["C", 0.8333, 0.0, 0.1266], ["C", 0.6667, 0.1667, 0.1266], ["C", 0.8333, 0.5, 0.1266], ["C", 0.0, 0.8333, 0.1266], ["C", 0.0, 0.3333, 0.1266], ["Si", 0.1667, 0.6667, 0.1688], ["Si", 0.3333, 0.0, 0.1688], ["Si", 0.1667, 0.1667, 0.1688], ["Si", 0.3333, 0.5, 0.1688], ["Si", 0.5, 0.8333, 0.1688], ["Si", 0.5, 0.3333, 0.1688], ["Si", 0.6667, 0.6667, 0.1688], ["Si", 0.8333, 0.0, 0.1688], ["Si", 0.6667, 0.1667, 0.1688], ["Si", 0.8333, 0.5, 0.1688], ["Si", 0.0, 0.8333, 0.1688], ["Si", 0.0, 0.3333, 0.1688], ["C", 1.0, 0.5, 0.1827], ["C", 0.1667, 0.8333, 0.1827], ["C", 0.0, 0.0, 0.1827], ["C", 0.1667, 0.3333, 0.1827], ["C", 0.3333, 0.6667, 0.1827], ["C", 0.3333, 0.1667, 0.1827], ["C", 0.5, 0.5, 0.1827], ["C", 0.6667, 0.8333, 0.1827], ["C", 0.5, 1.0, 0.1827], ["C", 0.6667, 0.3333, 0.1827], ["C", 0.8333, 0.6667, 0.1827], ["C", 0.8333, 0.1667, 0.1827], ["Si", 1.0, 0.5, 0.225], ["Si", 0.1667, 0.8333, 0.225], ["Si", 0.0, 0.0, 0.225], ["Si", 0.1667, 0.3333, 0.225], ["Si", 0.3333, 0.6667, 0.225], ["Si", 0.3333, 0.1667, 0.225], ["Si", 0.5, 0.5, 0.225], ["Si", 0.6667, 0.8333, 0.225], ["Si", 0.5, 1.0, 0.225], ["Si", 0.6667, 0.3333, 0.225], ["Si", 0.8333, 0.6667, 0.225], ["Si", 0.8333, 0.1667, 0.225], ["C", 0.1667, 0.6667, 0.2391], ["C", 0.3333, 0.0, 0.2391], ["C", 0.1667, 0.1667, 0.2391], ["C", 0.3333, 0.5, 0.2391], ["C", 0.5, 0.8333, 0.2391], ["C", 0.5, 0.3333, 0.2391], ["C", 0.6667, 0.6667, 0.2391], ["C", 0.8333, 0.0, 0.2391], ["C", 0.6667, 0.1667, 0.2391], ["C", 0.8333, 0.5, 0.2391], ["C", 0.0, 0.8333, 0.2391], ["C", 0.0, 0.3333, 0.2391], ["H", 0.1667, 0.6667, 0.263], ["H", 0.3333, 0.0, 0.263], ["H", 0.1667, 0.1667, 0.263], ["H", 0.3333, 0.5, 0.263], ["H", 0.5, 0.8333, 0.263], ["H", 0.5, 0.3333, 0.263], ["H", 0.6667, 0.6667, 0.263], ["H", 0.8333, 0.0, 0.263], ["H", 0.6667, 0.1667, 0.263], ["H", 0.8333, 0.5, 0.263], ["H", 0.0, 0.8333, 0.263], ["H", 0.0, 0.3333, 0.263], ["O", 0.6349, 0.5189, 0.9021], ["O", 0.3319, 0.6789, 0.9647], ["O", 0.1713, 0.5153, 0.805], ["O", 0.3283, 0.3032, 0.915], ["O", 0.3422, 0.3605, 0.6954], ["O", 0.8796, 0.0141, 0.7528], ["O", 0.2568, 0.7874, 0.913], ["Al", 0.6219, 0.3905, 0.7219], ["Al", 0.496, 0.214, 0.8265], ["O", 0.3239, 0.0712, 0.811], ["Al", 0.3055, 0.6493, 0.9278], ["O", 0.6179, 0.8163, 0.7531], ["Al", 0.8409, 0.8213, 0.9406], ["O", 0.7606, 0.0975, 0.7987], ["O", 0.6257, 0.317, 0.7977], ["O", 0.834, 0.1724, 0.648], ["Al", 0.5921, 0.5011, 0.8616], ["O", 0.9, 0.6187, 0.7892], ["O", 0.8839, 0.0992, 0.8568], ["Al", 0.4665, 0.0039, 0.7314], ["Al", 0.1546, 0.1605, 0.6744], ["Al", 0.1407, 0.4966, 0.735], ["Al", 0.0016, 0.3407, 0.6741], ["Al", 0.8319, 0.0119, 0.6753], ["O", 0.6769, 0.8406, 0.6483], ["O", 0.8675, 0.1838, 0.9631], ["O", 0.7286, 0.1343, 0.9142], ["Al", 0.7795, 0.8316, 0.7358], ["O", 0.4678, 0.1424, 0.9151], ["O", 0.1621, 0.4816, 0.6963], ["O", 0.6396, 0.3131, 0.648], ["O", 0.6665, 0.0135, 0.6896], ["O", 0.0286, 0.7156, 0.7053], ["O", 0.1667, 0.8375, 0.6501], ["Al", 0.0959, 0.5173, 0.8802], ["Al", 0.1153, 0.8261, 0.9249], ["Al", 0.1753, 0.1728, 0.9403], ["Al", 0.2768, 0.9245, 0.7802], ["Al", 0.3424, 0.172, 0.8897], ["O", 0.4714, 0.3073, 0.8574], ["O", 0.7951, 0.8475, 0.6968], ["O", 0.0038, 0.0042, 0.961], ["Mg", 0.8177, 0.2858, 0.7347], ["O", 0.3882, 0.8568, 0.76], ["O", 0.196, 0.7656, 0.8052], ["Al", 0.3533, 0.3913, 0.7359], ["Al", 0.1858, 0.8615, 0.6883], ["O", 0.4465, 0.6263, 0.9143], ["Al", 0.9796, 0.7019, 0.7455], ["O", 0.8336, 0.6873, 0.964], ["O", 0.1977, 0.022, 0.9198], ["O", 0.8079, 0.6943, 0.7463], ["O", 0.4968, 0.0286, 0.9624], ["Al", 0.8982, 0.0216, 0.8226], ["Al", 0.4969, 0.8509, 0.675], ["Al", 0.2085, 0.0565, 0.7377], ["O", 0.1136, 0.889, 0.7581], ["O", 0.0907, 0.3687, 0.8599], ["O", 0.1875, 0.8623, 0.9626], ["O", 0.7871, 0.8979, 0.9107], ["Mg", 0.6902, 0.0835, 0.8708], ["O", 0.494, 0.5001, 0.6484], ["O", 0.6489, 0.0977, 0.7443], ["O", 0.6519, 0.5073, 0.6913], ["Al", 0.0495, 0.1971, 0.877], ["O", 0.2935, 0.9884, 0.8671], ["Al", 0.8339, 0.5964, 0.8917], ["O", 0.5177, 0.0069, 0.6486], ["O", 0.9143, 0.388, 0.8115], ["O", 0.5043, 0.4982, 0.963], ["Al", 0.6231, 0.1808, 0.9364], ["O", 0.3715, 0.076, 0.7503], ["Al", 0.6684, 0.1795, 0.6736], ["O", 0.9998, 0.1742, 0.6903], ["Al", 0.7099, 0.0018, 0.7657], ["Al", 0.332, 0.5225, 0.675], ["Al", 0.0315, 0.1845, 0.7627], ["O", 0.5186, 0.4197, 0.7486], ["O", 0.8382, 0.3273, 0.692], ["O", 0.1641, 0.3165, 0.964], ["O", 0.5454, 0.2289, 0.6988], ["O", 0.6242, 0.1698, 0.8414], ["O", 0.9386, 0.7584, 0.913], ["Al", 0.0382, 0.353, 0.9433], ["Al", 0.4333, 0.7187, 0.7632], ["O", 0.3498, 0.6779, 0.6494], ["Al", 0.4975, 0.343, 0.6704], ["O", 0.5184, 0.8938, 0.8751], ["O", 0.446, 0.7171, 0.8033], ["O", 0.9418, 0.52, 0.8885], ["O", 0.0097, 0.4805, 0.9633], ["Al", 0.4765, 0.4815, 0.9249], ["O", 0.181, 0.1498, 0.8663], ["O", 0.1798, 0.0295, 0.6988], ["O", 0.7822, 0.6051, 0.8548], ["O", 0.0388, 0.1923, 0.803], ["O", 0.8105, 0.6659, 0.6499], ["O", 0.3154, 0.1647, 0.966], ["O", 0.4989, 0.6806, 0.6903], ["O", 0.1723, 0.3506, 0.6494], ["O", 0.0027, 0.025, 0.6492], ["Al", 0.1871, 0.0227, 0.8403], ["O", 0.3689, 0.8895, 0.6992], ["O", 0.6303, 0.5735, 0.8024], ["O", 0.2401, 0.6763, 0.8601], ["O", 0.5344, 0.6272, 0.8547], ["O", 0.2002, 0.2148, 0.748], ["O", 0.3286, 0.198, 0.6502], ["O", 0.6746, 0.3228, 0.9614], ["Al", 0.3441, 0.038, 0.9455], ["Mg", 0.5945, 0.7696, 0.8884], ["Al", 0.2856, 0.6811, 0.822], ["Al", 0.052, 0.3476, 0.821], ["Al", 0.3424, 0.8576, 0.8773], ["Al", 0.0352, 0.5709, 0.793], ["O", 0.0785, 0.6007, 0.7535], ["Al", 0.7366, 0.2432, 0.8099], ["Al", 0.6683, 0.6829, 0.6748], ["O", 0.3216, 0.5397, 0.7473], ["O", 0.0183, 0.1895, 0.9173], ["Mg", 0.8841, 0.5574, 0.6773], ["O", 0.0131, 0.9365, 0.8264], ["O", 0.751, 0.8515, 0.8155], ["O", 0.7132, 0.871, 0.9624], ["O", 0.0088, 0.3239, 0.7488], ["Al", 0.8177, 0.0515, 0.9326], ["Al", 0.5865, 0.6936, 0.8183], ["O", 0.1515, 0.4863, 0.9155], ["Al", 0.6967, 0.4957, 0.7766], ["O", 0.7655, 0.4288, 0.7454], ["O", 0.9927, 0.4851, 0.6493], ["Mg", 0.857, 0.73, 0.8188]]}, "structure_after_r2scan": {"lattice_angstrom": [[9.228, 5.328, 0.0], [-9.228, 5.328, 0.0], [0.0, 0.0, 44.757]], "sites_fractional": [["Si", 0.9977, 0.4973, 0.613], ["Si", 0.1653, 0.8333, 0.6138], ["Si", 0.9986, 0.0011, 0.6128], ["Si", 0.166, 0.3362, 0.6119], ["Si", 0.3328, 0.6687, 0.6126], ["Si", 0.3299, 0.1691, 0.6129], ["Si", 0.4977, 0.5002, 0.6113], ["Si", 0.6654, 0.8336, 0.6114], ["Si", 0.5006, 0.0012, 0.6122], ["Si", 0.6625, 0.3304, 0.6113], ["Si", 0.828, 0.6664, 0.6135], ["Si", 0.8328, 0.1667, 0.6111], ["C", 0.1647, 0.6663, 0.5992], ["C", 0.3324, 0.0021, 0.5996], ["C", 0.1647, 0.1678, 0.5986], ["C", 0.3321, 0.5015, 0.5982], ["C", 0.4986, 0.834, 0.5981], ["C", 0.4974, 0.3333, 0.598], ["C", 0.6639, 0.6666, 0.598], ["C", 0.8323, 0.9996, 0.5981], ["C", 0.6663, 0.1668, 0.5976], ["C", 0.8313, 0.5002, 0.5993], ["C", 0.9978, 0.833, 0.5995], ["C", 0.9994, 0.3332, 0.5979], ["Si", 0.1662, 0.6665, 0.5566], ["Si", 0.3331, 0.0004, 0.5567], ["Si", 0.1662, 0.1667, 0.5562], ["Si", 0.333, 0.5003, 0.556], ["Si", 0.4995, 0.8333, 0.5561], ["Si", 0.4993, 0.3331, 0.5559], ["Si", 0.6663, 0.6666, 0.5559], ["Si", 0.8332, 0.9998, 0.556], ["Si", 0.6666, 0.1665, 0.5558], ["Si", 0.8332, 0.5003, 0.5565], ["Si", 0.9994, 0.833, 0.5568], ["Si", 0.0001, 0.3334, 0.5559], ["C", 0.1667, 0.5, 0.5421], ["C", 0.3333, 0.8333, 0.5421], ["C", 0.1667, 1.0, 0.5421], ["C", 0.3333, 0.3333, 0.5421], ["C", 0.5, 0.6667, 0.5421], ["C", 0.5, 0.1667, 0.5421], ["C", 0.6667, 0.5, 0.5421], ["C", 0.8333, 0.8333, 0.5421], ["C", 0.6667, 1.0, 0.5421], ["C", 0.8333, 0.3333, 0.5421], ["C", 0.0, 0.6667, 0.5421], ["C", 0.0, 0.1667, 0.5421], ["Si", 0.1667, 0.5, 0.4998], ["Si", 0.3333, 0.8333, 0.4998], ["Si", 0.1667, 1.0, 0.4998], ["Si", 0.3333, 0.3333, 0.4998], ["Si", 0.5, 0.6667, 0.4998], ["Si", 0.5, 0.1667, 0.4998], ["Si", 0.6667, 0.5, 0.4998], ["Si", 0.8333, 0.8333, 0.4998], ["Si", 0.6667, 1.0, 0.4998], ["Si", 0.8333, 0.3333, 0.4998], ["Si", 0.0, 0.6667, 0.4998], ["Si", 0.0, 0.1667, 0.4998], ["C", 0.1667, 0.6667, 0.4857], ["C", 0.3333, 0.0, 0.4857], ["C", 0.1667, 0.1667, 0.4857], ["C", 0.3333, 0.5, 0.4857], ["C", 0.5, 0.8333, 0.4857], ["C", 0.5, 0.3333, 0.4857], ["C", 0.6667, 0.6667, 0.4857], ["C", 0.8333, 0.0, 0.4857], ["C", 0.6667, 0.1667, 0.4857], ["C", 0.8333, 0.5, 0.4857], ["C", 0.0, 0.8333, 0.4857], ["C", 0.0, 0.3333, 0.4857], ["Si", 0.1667, 0.6667, 0.4435], ["Si", 0.3333, 0.0, 0.4435], ["Si", 0.1667, 0.1667, 0.4435], ["Si", 0.3333, 0.5, 0.4435], ["Si", 0.5, 0.8333, 0.4435], ["Si", 0.5, 0.3333, 0.4435], ["Si", 0.6667, 0.6667, 0.4435], ["Si", 0.8333, 0.0, 0.4435], ["Si", 0.6667, 0.1667, 0.4435], ["Si", 0.8333, 0.5, 0.4435], ["Si", 0.0, 0.8333, 0.4435], ["Si", 0.0, 0.3333, 0.4435], ["C", 1.0, 0.5, 0.4296], ["C", 0.1667, 0.8333, 0.4296], ["C", 0.0, 0.0, 0.4296], ["C", 0.1667, 0.3333, 0.4296], ["C", 0.3333, 0.6667, 0.4296], ["C", 0.3333, 0.1667, 0.4296], ["C", 0.5, 0.5, 0.4296], ["C", 0.6667, 0.8333, 0.4296], ["C", 0.5, 1.0, 0.4296], ["C", 0.6667, 0.3333, 0.4296], ["C", 0.8333, 0.6667, 0.4296], ["C", 0.8333, 0.1667, 0.4296], ["Si", 1.0, 0.5, 0.3873], ["Si", 0.1667, 0.8333, 0.3873], ["Si", 0.0, 0.0, 0.3873], ["Si", 0.1667, 0.3333, 0.3873], ["Si", 0.3333, 0.6667, 0.3873], ["Si", 0.3333, 0.1667, 0.3873], ["Si", 0.5, 0.5, 0.3873], ["Si", 0.6667, 0.8333, 0.3873], ["Si", 0.5, 1.0, 0.3873], ["Si", 0.6667, 0.3333, 0.3873], ["Si", 0.8333, 0.6667, 0.3873], ["Si", 0.8333, 0.1667, 0.3873], ["C", 0.1667, 0.6667, 0.3732], ["C", 0.3333, 0.0, 0.3732], ["C", 0.1667, 0.1667, 0.3732], ["C", 0.3333, 0.5, 0.3732], ["C", 0.5, 0.8333, 0.3732], ["C", 0.5, 0.3333, 0.3732], ["C", 0.6667, 0.6667, 0.3732], ["C", 0.8333, 0.0, 0.3732], ["C", 0.6667, 0.1667, 0.3732], ["C", 0.8333, 0.5, 0.3732], ["C", 0.0, 0.8333, 0.3732], ["C", 0.0, 0.3333, 0.3732], ["H", 0.1667, 0.6667, 0.3493], ["H", 0.3333, 0.0, 0.3493], ["H", 0.1667, 0.1667, 0.3493], ["H", 0.3333, 0.5, 0.3493], ["H", 0.5, 0.8333, 0.3493], ["H", 0.5, 0.3333, 0.3493], ["H", 0.6667, 0.6667, 0.3493], ["H", 0.8333, 0.0, 0.3493], ["H", 0.6667, 0.1667, 0.3493], ["H", 0.8333, 0.5, 0.3493], ["H", 0.0, 0.8333, 0.3493], ["H", 0.0, 0.3333, 0.3493], ["Si", 0.0013, 0.4957, 0.9991], ["Si", 0.1675, 0.8321, 0.0004], ["Si", 0.0001, 0.997, 0.9997], ["Si", 0.1683, 0.3302, 0.0013], ["Si", 0.3336, 0.6661, 0.9999], ["Si", 0.3321, 0.1671, 0.0026], ["Si", 0.501, 0.4979, 0.9988], ["Si", 0.6733, 0.8378, 0.999], ["Si", 0.501, 0.0019, 0.0003], ["Si", 0.6688, 0.3306, 0.9976], ["Si", 0.8313, 0.6652, 0.0001], ["Si", 0.8399, 0.1676, 0.0007], ["C", 0.166, 0.6655, 0.0137], ["C", 0.3339, 0.9992, 0.0145], ["C", 0.1648, 0.1636, 0.015], ["C", 0.3344, 0.4988, 0.0136], ["C", 0.503, 0.835, 0.0126], ["C", 0.5029, 0.3323, 0.0135], ["C", 0.6654, 0.667, 0.0136], ["C", 0.8373, 0.001, 0.0144], ["C", 0.6703, 0.1659, 0.0133], ["C", 0.8338, 0.4982, 0.0125], ["C", 0.001, 0.8321, 0.0137], ["C", 0.0029, 0.3326, 0.0149], ["Si", 0.1659, 0.6662, 0.056], ["Si", 0.3334, 0.9995, 0.0566], ["Si", 0.1655, 0.1658, 0.0568], ["Si", 0.3335, 0.4998, 0.0559], ["Si", 0.501, 0.8337, 0.0557], ["Si", 0.5013, 0.3336, 0.0559], ["Si", 0.6658, 0.6667, 0.0558], ["Si", 0.8342, 0.0002, 0.0563], ["Si", 0.6674, 0.1666, 0.0559], ["Si", 0.8331, 0.4993, 0.0554], ["Si", 0.0002, 0.8332, 0.0561], ["Si", 0.0005, 0.3332, 0.0565], ["C", 0.1667, 0.5, 0.0702], ["C", 0.3333, 0.8333, 0.0702], ["C", 0.1667, 1.0, 0.0702], ["C", 0.3333, 0.3333, 0.0702], ["C", 0.5, 0.6667, 0.0702], ["C", 0.5, 0.1667, 0.0702], ["C", 0.6667, 0.5, 0.0702], ["C", 0.8333, 0.8333, 0.0702], ["C", 0.6667, 1.0, 0.0702], ["C", 0.8333, 0.3333, 0.0702], ["C", 0.0, 0.6667, 0.0702], ["C", 0.0, 0.1667, 0.0702], ["Si", 0.1667, 0.5, 0.1125], ["Si", 0.3333, 0.8333, 0.1125], ["Si", 0.1667, 1.0, 0.1125], ["Si", 0.3333, 0.3333, 0.1125], ["Si", 0.5, 0.6667, 0.1125], ["Si", 0.5, 0.1667, 0.1125], ["Si", 0.6667, 0.5, 0.1125], ["Si", 0.8333, 0.8333, 0.1125], ["Si", 0.6667, 1.0, 0.1125], ["Si", 0.8333, 0.3333, 0.1125], ["Si", 0.0, 0.6667, 0.1125], ["Si", 0.0, 0.1667, 0.1125], ["C", 0.1667, 0.6667, 0.1266], ["C", 0.3333, 0.0, 0.1266], ["C", 0.1667, 0.1667, 0.1266], ["C", 0.3333, 0.5, 0.1266], ["C", 0.5, 0.8333, 0.1266], ["C", 0.5, 0.3333, 0.1266], ["C", 0.6667, 0.6667, 0.1266], ["C", 0.8333, 0.0, 0.1266], ["C", 0.6667, 0.1667, 0.1266], ["C", 0.8333, 0.5, 0.1266], ["C", 0.0, 0.8333, 0.1266], ["C", 0.0, 0.3333, 0.1266], ["Si", 0.1667, 0.6667, 0.1688], ["Si", 0.3333, 0.0, 0.1688], ["Si", 0.1667, 0.1667, 0.1688], ["Si", 0.3333, 0.5, 0.1688], ["Si", 0.5, 0.8333, 0.1688], ["Si", 0.5, 0.3333, 0.1688], ["Si", 0.6667, 0.6667, 0.1688], ["Si", 0.8333, 0.0, 0.1688], ["Si", 0.6667, 0.1667, 0.1688], ["Si", 0.8333, 0.5, 0.1688], ["Si", 0.0, 0.8333, 0.1688], ["Si", 0.0, 0.3333, 0.1688], ["C", 1.0, 0.5, 0.1827], ["C", 0.1667, 0.8333, 0.1827], ["C", 0.0, 0.0, 0.1827], ["C", 0.1667, 0.3333, 0.1827], ["C", 0.3333, 0.6667, 0.1827], ["C", 0.3333, 0.1667, 0.1827], ["C", 0.5, 0.5, 0.1827], ["C", 0.6667, 0.8333, 0.1827], ["C", 0.5, 1.0, 0.1827], ["C", 0.6667, 0.3333, 0.1827], ["C", 0.8333, 0.6667, 0.1827], ["C", 0.8333, 0.1667, 0.1827], ["Si", 1.0, 0.5, 0.225], ["Si", 0.1667, 0.8333, 0.225], ["Si", 0.0, 0.0, 0.225], ["Si", 0.1667, 0.3333, 0.225], ["Si", 0.3333, 0.6667, 0.225], ["Si", 0.3333, 0.1667, 0.225], ["Si", 0.5, 0.5, 0.225], ["Si", 0.6667, 0.8333, 0.225], ["Si", 0.5, 1.0, 0.225], ["Si", 0.6667, 0.3333, 0.225], ["Si", 0.8333, 0.6667, 0.225], ["Si", 0.8333, 0.1667, 0.225], ["C", 0.1667, 0.6667, 0.2391], ["C", 0.3333, 0.0, 0.2391], ["C", 0.1667, 0.1667, 0.2391], ["C", 0.3333, 0.5, 0.2391], ["C", 0.5, 0.8333, 0.2391], ["C", 0.5, 0.3333, 0.2391], ["C", 0.6667, 0.6667, 0.2391], ["C", 0.8333, 0.0, 0.2391], ["C", 0.6667, 0.1667, 0.2391], ["C", 0.8333, 0.5, 0.2391], ["C", 0.0, 0.8333, 0.2391], ["C", 0.0, 0.3333, 0.2391], ["H", 0.1667, 0.6667, 0.263], ["H", 0.3333, 0.0, 0.263], ["H", 0.1667, 0.1667, 0.263], ["H", 0.3333, 0.5, 0.263], ["H", 0.5, 0.8333, 0.263], ["H", 0.5, 0.3333, 0.263], ["H", 0.6667, 0.6667, 0.263], ["H", 0.8333, 0.0, 0.263], ["H", 0.6667, 0.1667, 0.263], ["H", 0.8333, 0.5, 0.263], ["H", 0.0, 0.8333, 0.263], ["H", 0.0, 0.3333, 0.263], ["O", 0.6235, 0.4932, 0.903], ["O", 0.3301, 0.6713, 0.9645], ["O", 0.1502, 0.4866, 0.8053], ["O", 0.3169, 0.2843, 0.9151], ["O", 0.3297, 0.344, 0.6952], ["O", 0.8692, 0.9908, 0.7532], ["O", 0.2437, 0.7634, 0.9132], ["Al", 0.614, 0.3772, 0.7224], ["Al", 0.4793, 0.1804, 0.8279], ["O", 0.3085, 0.0411, 0.8118], ["Al", 0.2956, 0.629, 0.9281], ["O", 0.6084, 0.7883, 0.7536], ["Al", 0.8388, 0.8093, 0.9404], ["O", 0.7424, 0.0577, 0.8005], ["O", 0.6066, 0.2776, 0.7988], ["O", 0.8343, 0.168, 0.6481], ["Al", 0.5808, 0.4738, 0.862], ["O", 0.8737, 0.5792, 0.7926], ["O", 0.8674, 0.0687, 0.8574], ["Al", 0.4565, 0.9775, 0.7329], ["Al", 0.1543, 0.1519, 0.6753], ["Al", 0.1265, 0.475, 0.7352], ["Al", 0.9952, 0.3295, 0.6736], ["Al", 0.8297, 0.0013, 0.6755], ["O", 0.6703, 0.8332, 0.6485], ["O", 0.8622, 0.1753, 0.9633], ["O", 0.7148, 0.1124, 0.9152], ["Al", 0.7729, 0.8101, 0.7354], ["O", 0.4589, 0.1284, 0.9154], ["O", 0.1533, 0.47, 0.6965], ["O", 0.6384, 0.3081, 0.6479], ["O", 0.6654, 0.0052, 0.6896], ["O", 0.0294, 0.7024, 0.7038], ["O", 0.1678, 0.8338, 0.6495], ["Al", 0.0813, 0.4902, 0.8805], ["Al", 0.1093, 0.8092, 0.9253], ["Al", 0.1645, 0.1587, 0.9405], ["Al", 0.2642, 0.8986, 0.7809], ["Al", 0.3287, 0.1501, 0.89], ["O", 0.4591, 0.2795, 0.8582], ["O", 0.7885, 0.8337, 0.6965], ["O", 0.9991, 0.9938, 0.9614], ["Mg", 0.8039, 0.2606, 0.7343], ["O", 0.3766, 0.8299, 0.7606], ["O", 0.1792, 0.7382, 0.8051], ["Al", 0.3403, 0.37, 0.7358], ["Al", 0.1859, 0.8511, 0.6875], ["O", 0.4358, 0.6045, 0.915], ["Al", 0.9797, 0.6891, 0.7428], ["O", 0.8292, 0.6783, 0.9644], ["O", 0.1889, 0.005, 0.9201], ["O", 0.8111, 0.6793, 0.7452], ["O", 0.4907, 0.0208, 0.963], ["Al", 0.8776, 0.9905, 0.8227], ["Al", 0.4968, 0.8411, 0.6745], ["Al", 0.204, 0.038, 0.738], ["O", 0.107, 0.8687, 0.7579], ["O", 0.0727, 0.3398, 0.8603], ["O", 0.1834, 0.8518, 0.9629], ["O", 0.7776, 0.8793, 0.9111], ["Mg", 0.6755, 0.0538, 0.8723], ["O", 0.494, 0.4945, 0.6487], ["O", 0.6383, 0.0708, 0.7456], ["O", 0.6465, 0.4966, 0.6918], ["Al", 0.0327, 0.1684, 0.8774], ["O", 0.2786, 0.9614, 0.8676], ["Al", 0.8222, 0.571, 0.8931], ["O", 0.5174, 0.0022, 0.6487], ["O", 0.8935, 0.3504, 0.8113], ["O", 0.4983, 0.4859, 0.9632], ["Al", 0.6152, 0.1694, 0.9365], ["O", 0.3641, 0.0529, 0.7512], ["Al", 0.6624, 0.1691, 0.6734], ["O", 0.997, 0.1642, 0.6905], ["Al", 0.6987, 0.9729, 0.7663], ["Al", 0.3229, 0.5125, 0.675], ["Al", 0.0209, 0.1617, 0.7628], ["O", 0.5049, 0.3989, 0.7486], ["O", 0.8324, 0.3166, 0.6923], ["O", 0.1569, 0.3059, 0.9641], ["O", 0.5396, 0.22, 0.698], ["O", 0.6058, 0.1338, 0.8424], ["O", 0.9318, 0.738, 0.9133], ["Al", 0.0269, 0.3381, 0.9439], ["Al", 0.4233, 0.6926, 0.7635], ["O", 0.3475, 0.6724, 0.6495], ["Al", 0.4952, 0.3333, 0.6702], ["O", 0.5032, 0.8655, 0.8765], ["O", 0.4287, 0.6842, 0.8037], ["O", 0.9247, 0.4879, 0.8898], ["O", 0.0068, 0.4727, 0.9634], ["Al", 0.4661, 0.4604, 0.9253], ["O", 0.1668, 0.124, 0.8667], ["O", 0.1779, 0.0164, 0.699], ["O", 0.7711, 0.5803, 0.8563], ["O", 0.0232, 0.164, 0.8031], ["O", 0.8055, 0.6573, 0.6499], ["O", 0.3073, 0.1534, 0.9661], ["O", 0.4921, 0.6679, 0.6904], ["O", 0.1695, 0.3487, 0.6494], ["O", 0.0005, 0.0178, 0.6495], ["Al", 0.1706, 0.9946, 0.8408], ["O", 0.366, 0.8763, 0.6992], ["O", 0.6071, 0.5325, 0.8043], ["O", 0.2236, 0.6491, 0.8601], ["O", 0.5205, 0.5981, 0.8558], ["O", 0.1907, 0.1933, 0.7485], ["O", 0.3259, 0.1918, 0.6501], ["O", 0.6694, 0.3132, 0.9614], ["Al", 0.3366, 0.027, 0.9459], ["Mg", 0.5836, 0.7443, 0.8888], ["Al", 0.2673, 0.6524, 0.8217], ["Al", 0.0347, 0.3175, 0.8212], ["Al", 0.3275, 0.8304, 0.8774], ["Al", 0.0128, 0.539, 0.7931], ["O", 0.0584, 0.5754, 0.7536], ["Al", 0.7174, 0.2044, 0.8108], ["Al", 0.66, 0.669, 0.6744], ["O", 0.3069, 0.5157, 0.7476], ["O", 0.0069, 0.1689, 0.9177], ["Mg", 0.8765, 0.5443, 0.6766], ["O", 0.9972, 0.9094, 0.8269], ["O", 0.7336, 0.8156, 0.8164], ["O", 0.7103, 0.8672, 0.9627], ["O", 0.9969, 0.301, 0.749], ["Al", 0.8047, 0.0319, 0.9341], ["Al", 0.5681, 0.6586, 0.819], ["O", 0.1419, 0.4664, 0.9158], ["Al", 0.6806, 0.4553, 0.7797], ["O", 0.7461, 0.3969, 0.7471], ["O", 0.9877, 0.477, 0.6493], ["Mg", 0.8427, 0.7019, 0.8201]]}, "definitions": "The barrier for holes is the channel's valence edge less the insulator's, and that for electrons is the insulator's conduction edge less the channel's. By our own rule, the glass's valence edge passes over one filled level for every 20 anions, which in oxides usually puts it 0.2 to 0.7 eV under the highest, and with nitrogen can put it further. Its conduction edge passes over up to as many empty levels that are spread over fewer than ten atoms.", "run_times": ["r²SCAN and HSE06 on the channel's crystal (8 atoms): 8 s on 16 vCPUs (Intel Xeon).", "melt, quench and vibrations of the glass with PET-MAD, 6 runs (125 atoms): 3,907 to 4,171 s each on 4 vCPUs (AMD EPYC).", "r²SCAN relaxation of the glass in the DFT code, 6 runs (125 atoms): 93 to 195 s each on 16 vCPUs (AMD EPYC).", "levels of the glass in the DFT code, once with HSE06 and twice with dielectric-dependent PBE0, 6 runs (125 atoms): 194 to 330 s each on 16 vCPUs (AMD EPYC).", "melt and quench of the insulator on the channel with PET-MAD, 10 runs (300 atoms): 1,338 to 4,413 s each on 16 vCPUs (AMD EPYC).", "r²SCAN relaxation of the stack in the DFT code, 10 runs (396 atoms): 213 to 450 s each on 16 vCPUs (Intel Xeon)."]}